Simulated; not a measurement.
{"formula": "La2MnIr4As3", "space_group": "P-4m2", "property": "magnetic moments under pressure", "method": {"name": "r²SCAN, from cells of slightly less and more volume with the shape and atoms relaxed, at 0 K", "program": "dft", "known_error": "In our tests of r²SCAN on three strongly magnetic metals, the net moment's fall with pressure was within 12% of the measured one in two of them, but three times too small in YFe₂, and in 29 crystals whose d ln m/d ln V was 1 or more, another meta-GGA found no magnetic order in half, and typically differed by a factor of two in the rest."}, "notes": ["The values leave out spin–orbit coupling.", "The remaining notes are on the crystal's structure and ground state.", "r²SCAN can give a metal moments that are too large, or that the real one lacks, and can choose the wrong order."], "values": {"log_moment_slope_with_log_volume": 0.77, "hydrostatic_bulk_modulus_GPa": 161}, "structure": {"cell": {"a": 4.23, "c": 10.332}, "sites": [["La", "2g", 0, 0.5, 0.2482], ["Mn", "1a", 0, 0, 0], ["Ir", "1c", 0.5, 0.5, 0.5], ["Ir", "1d", 0, 0, 0.5], ["Ir", "2g", 0, 0.5, 0.8726], ["As", "1b", 0.5, 0.5, 0], ["As", "2g", 0, 0.5, 0.6368]], "relaxed_in": "r²SCAN", "starting_structure": "a calculated one from the Alexandria database"}, "ground_state": {"method": "r²SCAN", "program": "dft", "energy_above_hull_meV_per_atom": 62, "magnetic_order": "antiferromagnetic"}, "notes_on_the_results": {"notes": ["With 2% less and more volume (steps of 0.02 in ln V), and the shape and atoms relaxed, in the same magnetic order, the pressure changes by +3.38 and −3.07 GPa, which is a bulk modulus of 161 GPa. Each 1% of volume changes a by 0.35% and c by 0.31%.", "The integral of the spin density's size, which is 0.45 μB per atom, changes by −1.57% when squeezed and by +1.52% when stretched, so d ln m/d ln V is 0.77."]}, "run_times": {"this_property": ["r²SCAN relaxation in a fixed cell, 5 runs (20 atoms, 294 k-points, spin-polarised): from 58 s (3 steps) to 2.8 min (4 steps) on 16 vCPUs, summing to 8.9 min."]}}